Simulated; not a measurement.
{"formula": "Ga2O3", "space_group": "C2/m", "property": "point defect", "of": {"defect": "Co on Ga's site", "site": ["Ga", "4i", 0.3413, 0, 0.1855]}, "method": {"name": "r²SCAN supercell at one k-point, searched from several starting structures in PBEsol, corrected for its size, and set against HSE06's band edges, with the energies of the states that are stable or nearly so from a larger supercell of 160 atoms", "program": "VASP 6.6.1, with our DFT code for the band edges and the permittivity, and pydefect 0.10.1 for the correction", "known_error": "Twenty-nine levels of Ti to Cu, nearly all in tetrahedral semiconductors, were 0.2 eV from measured ones on average, but both in gaps of over 3.5 eV were 0.8 too high; formation energies were 0.5 eV off for Schottky and Frenkel pairs, nearly all in halides, and a like calculation of neutral oxygen vacancies was 0.8 eV off; those tests had no larger supercell."}, "notes": ["An electron that might trap itself beside it wasn't sought. Only the nearest neighbours are listed, so longer bonds may be left out. An element's sites are numbered in the order in which the structure lists them. HSE06 often makes so wide a gap too narrow, by a few tenths of an eV or, in the widest, by over 2 eV, so levels may lie further from one edge or both than is given, and one just inside the true gap may be missed. The edges' error also passes into the formation energies of charged states, and of those with a shallow or localised carrier.", "The remaining notes are on the crystal's structure and ground state.", "The gap in r²SCAN is typically 20 to 30% too narrow, by our tests."], "caution": "Some of these results are doubtful; see the notes after them.", "values": {"host_band_gap_eV": 4.18, "stable_charges": [1, 0, -1], "transition_levels": [{"charges": "+1/0", "above_valence_band_eV": 1.41, "below_conduction_band_eV": 2.77}, {"charges": "0/-1", "above_valence_band_eV": 3.2, "below_conduction_band_eV": 0.98}], "formation_energy_with_fermi_level_at_valence_band_top_eV": {"+1": -1.0, "0": 0.41, "-1": 3.62}, "formation_energy_with_fermi_level_in_mid_gap_eV": 0.41, "growth_for_these_energies": {"favours_the_defect": "most", "chemical_potentials_from_elements_at_0_K_eV": {"Co": -1.72, "Ga": -3.57}, "in_equilibrium_with": ["O₂ gas at 1000 K and 1 bar", "solid Co₃O₄ from the Materials Project"]}, "unpaired_electrons": {"+1": 1, "0": 0, "-1": 3}, "capture_of_a_carrier": {"charge_before": 1, "captures": "electron", "zero_phonon_line_eV": 2.77, "relaxation_energy_eV": 0.64, "mean_phonon_energy_meV": 78, "huang_rhys_factor": 8.2, "classical_barrier_to_nonradiative_capture_eV": 1.75, "emission_peak_if_radiative_eV": 2.12, "emission_width_at_300_K_eV": 0.55}}, "structure": {"cell": {"a": 12.255, "b": 3.039, "c": 5.808, "beta": 103.81}, "sites": [["Ga", "4i", 0.0905, 0, 0.2948], ["Ga", "4i", 0.3413, 0, 0.1855], ["O", "4i", 0.1642, 0, 0.6092], ["O", "4i", 0.1733, 0, 0.0635], ["O", "4i", 0.4963, 0, 0.7562]], "relaxed_in": "r²SCAN", "starting_structure": "a measured one from the Crystallography Open Database"}, "ground_state": {"method": "r²SCAN", "program": "our DFT code", "energy_above_hull_meV_per_atom": 0, "magnetic_order": "none"}, "notes_on_the_results": {"notes": ["Charges from +2 to −2 were calculated, in a supercell of 80 atoms whose images lie 9.5 Å apart. There, at one mean-value k-point, away from Γ, VASP relaxed 70 defect structures with PBEsol, and then, with r²SCAN, the best at each charge that the defect held. A relaxation stops, often at its first step in the second functional, once it is predicted to gain under 4 meV more in the first or 8 meV in the second, and that gain is counted. One that runs out of steps may have up to 50 meV left. The size correction (after Kumagai and Oba) uses a static permittivity of 10.0 to 12.4 by axis. Each of two sites of Ga had its own search through the charges. The numbers here are for the site Ga2, on which the defect costs least in r²SCAN, to within 0.1 eV, in mid-gap.", "Aligned by the mean electrostatic potential, HSE06's valence-band top lies 0.85 eV below r²SCAN's, and its conduction-band bottom 0.33 eV above r²SCAN's, whose gap is 3.00 eV with the supercell's settings. Unless it is said below, a deep level stays put while those edges move, so its depth changes by that edge's shift.", "With r²SCAN, VASP also relaxed the states that are stable or nearly so in a larger supercell, of 160 atoms whose images lie 12.2 Å apart, and corrected them likewise. That changed their energies by −0.03 eV at +1, −0.02 eV at 0 and −0.02 eV at −1. The results include those changes, while the structures, the relaxation that follows a capture and any other state's energy are the first cell's. Counting from the valence-band top, the first cell alone gave (+1/0) at 1.40 eV; (0/−1) at 3.21 eV.", "At a charge of 0, it has 6 O at 1.91 to 1.97 Å, where Ga had 6 O at 1.94 to 2.08 Å. At a charge of −1, with three unpaired electrons and 90% of the atoms' spin on one Co, it has 6 O at 1.98 to 2.17 Å, where Ga had 6 O at 1.94 to 2.08 Å. At a charge of +1, with one unpaired electron and 77% of the atoms' spin on one Co, it has 6 O at 1.84 to 1.97 Å, where Ga had 6 O at 1.94 to 2.08 Å.", "At a charge of +1 the defect can capture an electron from the conduction-band bottom, which frees 2.77 eV. The atoms then move, by 0.9 amu^½ Å in mass-weighted distance, and give 0.64 eV to phonons, so the emission peaks at 2.12 eV. Of that relaxation, 0.35 eV is the correction for the cell's size, mostly for the ions' polarisation beyond it. The motion and its forces are only those within the cell. By the forces that set off that motion, the phonons' mean energy is 78 meV, and so the Huang–Rhys factor is 8.2. That makes the band 0.53 eV wide at half its height in the cold, and 0.55 eV at 300 K. The two states' parabolas cross 1.7 eV up, which is the classical barrier to capture without light. Any error in HSE06's gap passes into these energies. Stiff modes rule the phonons' mean energy, so the Huang–Rhys factor is a lower bound. This isn't the light of a transition within Co's own d or f shells, which wasn't calculated. In our tests in GaN, this method's emission peaks were 0.15 to 0.9 eV too low.", "At a charge of −2 at least one starting structure didn't settle, or rearranged the whole cell, and is left out. Where Co has a partly filled d or f shell, its levels are less sure, since r²SCAN misplaces such a shell.", "The levels on the other site are only for information, and are from r²SCAN's energies in the first supercell, counted from HSE06's valence-band top. On Ga1 it costs 0.31 eV more in mid-gap, and has (+2/+1) at 0.23 eV; (+1/0) at 1.41 eV; (0/−1) at 3.08 eV.", "With the Fermi level at the valence-band top, the formation energy is 0.62 eV at a charge of +2. By these runs that charge is never stable, and in a larger cell the defect may not keep it.", "O₂ is taken as no richer than at 1000 K and 1 bar, and all else is at 0 K. With the Fermi level less than 1.00 eV above the valence-band top, or less than 0.56 eV below the conduction-band bottom, its energy is below zero, so it would form until it had pushed the Fermi level back."]}, "run_times": {"this_property": ["Our DFT code, r²SCAN single point (10 atoms, 96 k-points): 14 s on 4 vCPUs (Intel Xeon).", "Our DFT code, HSE06 single point with band energies (10 atoms, 72 k-points, bands at 5 k-points): 32 s on 16 vCPUs (Intel Xeon).", "Our DFT code, r²SCAN single point with band energies (10 atoms, 200 k-points, bands at 4 k-points): 5 s on 4 vCPUs (Intel Xeon).", "Our DFT code, r²SCAN DFPT Γ-point phonons, permittivity and Born charges with their ground state (10 atoms, 96 k-points, further k-points of its own for the field's response): 20 s on 16 vCPUs (Intel Xeon).", "pydefect, finite-size charge corrections, 76 runs: 1 to 3 s each on 4 vCPUs, summing to 2.6 min.", "Its runs, timed or not, include those on the perfect crystal, and any on an element, but not those behind its hull of competing phases."]}}